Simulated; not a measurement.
{"formula": "RbYO2", "space_group": "R-3m", "property": "point defect", "of": {"defect": "F on O's site"}, "method": {"name": "r²SCAN supercell at one k-point, searched from several starting structures in PBEsol, corrected for its size, and set against HSE06's band edges", "program": "VASP 6.6.1, with our DFT code for the band edges and the permittivity, and pydefect 0.10.1 for the correction"}, "notes": ["Charges from +1 to −1 were calculated, in a supercell of 48 atoms whose images lie 9.7 Å apart. There, at one mean-value k-point, away from Γ, VASP relaxed nine defect structures with PBEsol, and then, with r²SCAN, the best at each charge that the defect held. A relaxation stops, often at its first step in the second functional, once it is predicted to gain under 4 meV more in the first or 8 meV in the second, and that gain is counted. One that runs out of steps may have up to 50 meV left. The size correction (after Kumagai and Oba) uses a static permittivity of 9.9 to 16.1 by axis.", "The remaining notes are on the crystal's structure and ground state.", "The gap in r²SCAN is typically 20 to 30% too narrow, by our tests."], "caution": "Some of these results are doubtful; see the notes after them.", "values": {"host_band_gap_eV": 5.16, "stable_charges": [1, 0], "transition_levels": [{"charges": "+1/0", "above_valence_band_eV": 5.12, "below_conduction_band_eV": 0.04, "kind": "shallow donor"}], "formation_energy_with_fermi_level_at_valence_band_top_eV": {"+1": -2.61, "0": 2.51}, "formation_energy_with_fermi_level_in_mid_gap_eV": -0.03, "growth_for_these_energies": {"favours_the_defect": "most", "chemical_potentials_from_elements_at_0_K_eV": {"F": -5.74, "O": -4.28}, "in_equilibrium_with": ["elemental Rb", "solid Y₂O₃ from the Materials Project", "solid RbF from the Materials Project"]}}, "structure": {"cell": {"a": 3.482, "c": 19.517}, "sites": [["Rb", "3a", 0, 0, 0], ["Y", "3b", 0, 0, 0.5], ["O", "6c", 0, 0, 0.2253]], "relaxed_in": "r²SCAN", "starting_structure": "a calculated one from the Materials Project"}, "ground_state": {"method": "r²SCAN", "program": "our DFT code", "energy_above_hull_meV_per_atom": 0, "magnetic_order": "none"}, "notes_on_the_results": {"notes": ["Aligned by the mean electrostatic potential, HSE06's valence-band top lies 0.74 eV below r²SCAN's, and its conduction-band bottom 0.28 eV above r²SCAN's, whose gap is 4.14 eV with the supercell's settings. Unless it is said below, a deep level stays put while those edges move, so its depth changes by that edge's shift.", "The level (+1/0) is shallow: no deeper state of its electron was found by a search that began in PBEsol, and a hydrogen-like model with a calculated band mass of 0.59 free-electron masses binds it by roughly 0.043 eV.", "At a charge of +1, it has 3 Y at 2.48 Å and 3 Rb at 2.88 Å, where O had 3 Y at 2.31 Å and 3 Rb at 2.91 Å.", "At a charge of −1 the extra electrons spread widely from each of the search's usual starting structures that settled in PBEsol, whose conduction band lies too low. So three distorted starting structures were relaxed again at a k-point where that band lies 0.29 eV higher. None gave a settled structure with those electrons localised in the gap. A DX centre isn't ruled out.", "F₂ and O₂ are taken as no richer than at 1000 K and 1 bar, and all else is at 0 K. With the Fermi level less than 2.61 eV above the valence-band top its energy is below zero, so it would form until it had pushed the Fermi level back.", "Only the nearest neighbours are listed, so longer bonds may be left out. HSE06 often makes so wide a gap too narrow, by a few tenths of an eV or, in the widest, by over 2 eV, so levels may lie further from one edge or both than is given, and one just inside the true gap may be missed. The edges' error also passes into the formation energies of charged states, and of those with a shallow or localised carrier.", "Another form of this crystal is 2 meV per atom lower, so this one may be unstable to a distortion that this supercell can't hold."], "on_the_method": {"known_error": "Twenty donors' levels were 0.15 eV from measured ones on average, but the seven deeper than 0.1 eV were 0.4 off and the worst 1.4; formation energies were 0.5 eV off for Schottky and Frenkel pairs, nearly all in halides, and a like calculation of neutral oxygen vacancies was 0.8 eV off."}}, "run_times": {"this_property": ["Our DFT code, r²SCAN single point (4 atoms, 196 k-points): 5 s on 4 vCPUs (AMD EPYC).", "Our DFT code, HSE06 single point with band energies (4 atoms, 81 k-points, bands at 2 k-points): 13 s on 16 vCPUs (AMD EPYC).", "Our DFT code, r²SCAN single point with band energies (4 atoms, 432 k-points, bands at 4 k-points): 6 s on 4 vCPUs (AMD EPYC).", "Our DFT code, r²SCAN DFPT Γ-point phonons, permittivity and Born charges with their ground state (4 atoms, 196 k-points, further k-points of its own for the field's response): 11 s on 4 vCPUs (AMD EPYC 9R45).", "pydefect, finite-size charge corrections, 8 runs: 2 to 3 s each on 4 vCPUs (Intel Xeon), summing to 17 s.", "Its runs, timed or not, include those on the perfect crystal, and any on an element, but not those behind its hull of competing phases."]}}